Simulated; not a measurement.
{"formula": "CaMnO2", "space_group": "P4/mmm", "property": "relaxed structure and formation energy", "method": {"name": "r²SCAN+U (U = 1.7 eV on Mn)", "program": "dft", "known_error": "On oxides and halides with a U in our tests, it missed measured formation enthalpies by 0.03 eV per atom and volumes by 1% on average. Its competing phases and elements may have used any of our builds. Put on one zero, their energies agreed within 0.13 meV per atom in nine of ten, but about one magnetic run in fifty ended in another state."}, "notes": ["A learned potential took the relaxation's first steps, and DFT finished it. No distortion of lower symmetry was looked for, except any that an order of spins or orbitals brings, so the crystal may be unstable against one.", "The hull is built from a list of measured and predicted phases of these elements, in the same method. Most of those were relaxed by a learned potential and then loosely by DFT, which in a few left the potential's cell as it was.", "The energies of the metals with a U, and of O₂, F₂ and Cl₂, each have a shift that is fitted to measured formation enthalpies.", "A label such as O1 counts that element's sites, in the structure's order.", "The formation energy is relative to fcc Ca, Mn's fitted energy and O₂'s fitted energy.", "Its gap is called direct or indirect in the zone of the magnetic cell, which is twice as large as the crystal's primitive cell and folds its bands.", "In our tests on oxides of divalent Mn or Ni, the gap in r²SCAN with a U was mostly too narrow, by up to 1.8 eV.", "r²SCAN+U can choose the wrong magnetic order, or give one to a crystal that really has none."], "values": {"formation_energy_eV_per_atom": -2.59, "energy_above_hull_meV_per_atom": 42, "band_gap_eV": 2.93, "gap_is_direct": false, "least_direct_gap_eV": 3.13, "density_g_per_cm3": 4.27, "volume_Å3_per_atom": 12.34, "magnetic_order": "antiferromagnetic", "kind_of_order_is_decided_in_this_method": true, "net_moment_μB_per_formula_unit": 0.0, "dimensions_of_bonding": 3, "is_polar": false, "nearest_neighbours_Å": {"Ca–O": 2.3, "Mn–O": 2.3}, "neighbours": {"Ca": "6 O (2 at 2.30 and 4 at 2.32 Å) [CaO₆ octahedron]", "Mn": "6 O (2 at 2.30 and 4 at 2.32 Å) [MnO₆ octahedron]", "O1": "2 Ca at 2.30 Å and 4 Mn at 2.32 Å", "O2": "2 Mn at 2.30 Å and 4 Ca at 2.32 Å"}, "shortest_distances_of_other_pairs_Å": {"Ca–Mn": 3.27, "Ca–Ca": 3.27, "Mn–Mn": 3.27}, "lowest_mixture_of_other_formulas": [{"formula": "CaO", "space_group": "Fm-3m", "share_of_atoms": 0.5, "formation_energy_eV_per_atom": -3.293, "structure_is_from": "the Materials Project"}, {"formula": "MnO", "space_group": "Fm-3m", "share_of_atoms": 0.5, "formation_energy_eV_per_atom": -1.97, "structure_is_from": "the Materials Project"}], "energy_above_that_mixture_meV_per_atom": 42}, "structure": {"cell": {"a": 3.274, "c": 4.606}, "sites": [["Ca", "1a", 0, 0, 0], ["Mn", "1d", 0.5, 0.5, 0.5], ["O", "1b", 0, 0, 0.5], ["O", "1c", 0.5, 0.5, 0]], "relaxed_in": "r²SCAN+U (U = 1.7 eV on Mn)", "before_relaxation": {"source": "a calculated one from the Materials Project", "space_group": "P4/mmm", "cell": {"a": 3.307, "c": 4.663}, "sites": [["Ca", "1a", 0, 0, 0], ["Mn", "1d", 0.5, 0.5, 0.5], ["O", "1b", 0, 0, 0.5], ["O", "1c", 0.5, 0.5, 0]]}}, "notes_on_the_results": {"notes": ["Through its 6 O, Ca shares edges with 4 Ca and 8 Mn, and corners with 6 Ca (Ca–O–Ca 180°). Through its 6 O, Mn shares edges with 8 Ca and 4 Mn, and corners with 6 Mn (Mn–O–Mn 180°).", "Another structure of this formula, one from the Materials Project in space group Pmmn, lies 23 meV per atom below the crystal. That structure has a formation energy of −2.612 eV per atom and 12.3 Å³ per atom, and is listed with 8 atoms in its primitive cell. On its own mesh of k-points, that structure's gap is 2.9 eV in r²SCAN+U (a full calculation may find another magnetic order, and a gap that differs by about 1 eV).", "Occupations of the d shells' natural orbitals, out of 1 for each spin, with U = 1.7 eV on Mn: Mn, majority 1.00 × 3, 0.99 × 2 and minority 0.09 × 2, 0.03 × 3."]}, "run_times": {"relaxation_and_ground_state": ["The learned potential PET-OMat, first guess at the structure, which DFT may not use (4 atoms): 5 s on 4 vCPUs (AMD EPYC).", "r²SCAN+U single point, 13 runs (spin-polarised): from 6 s (4 atoms, 245 k-points) to 24 s (8 atoms, 384 k-points) on 4 vCPUs (Intel Xeon), summing to 2.0 min.", "r²SCAN+U relaxation (4 atoms, 245 k-points, spin-polarised, 4 steps): 9 s on 4 vCPUs (Intel Xeon).", "r²SCAN+U relaxation (8 atoms, 384 k-points, spin-polarised, 5 steps): 15 s on 16 vCPUs (Intel Xeon).", "r²SCAN+U single point with band energies (8 atoms, 384 k-points, bands at 117 k-points, spin-polarised): 12 s on 16 vCPUs (Intel Xeon).", "r²SCAN+U single point with band energies (8 atoms, 384 k-points, bands at 18 k-points, spin-polarised): 27 s on 4 vCPUs (Intel Xeon).", "Together these used 18 vCPU-minutes."]}}